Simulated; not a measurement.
{"formula": "ScNb5", "space_group": "Cmmm", "property": "orbital make-up of the electronic states", "method": {"name": "r²SCAN, with Löwdin's projections of the states", "program": "our DFT code", "known_error": "In our tests on 61 crystals, our DFT code and VASP agreed within 0.05 eV on a centre and 1 point on a share nine times in ten, but another choice of orbitals often changes a share by 10 to 60% of itself, and typically moves a centre by 0.1 eV, or by 0.3 for an early metal's d and 0.7 for a metal's p."}, "notes": ["Our DFT code projects the states on free atoms' orbitals, made orthogonal by Löwdin's method, and our own script averages over energy, so counts and shares are approximate.", "A shell's centre is the mean energy of the middle 80% of its filled states, over all its element's atoms, and its marks are the means around their 10% and 90% points. Its count includes its share of the bonds, so a formally empty shell has one too.", "Energies are from the Fermi level, and states are counted down to −17 eV. A shell may have gaps between its marks, so its centre is a mean and needn't be a level. Weight in a distant band can pull a mark far out, and the centre too.", "Densities of states are of both spins, and are converged to about 5%, except beside narrow peaks and in dips. Those at the Fermi level are averaged over about 0.1 eV, so beside a steep edge they take in its tail.", "The rest of the states lies in shells that aren't named, such as most elements' outer s, or in no orbital, as between the atoms. Most metals' empty p shells aren't projected on, so their neighbours' counts and shares take in part of that weight.", "The d shell of Sc is wide enough to take in part of the neighbours' states, so its weight in the filled states and at the Fermi level can be too high."], "values": {"filled_shells": {"Sc 3d": {"electrons_per_atom": 1.8, "centre_eV": -1.42, "lower_mark_eV": -3.0, "upper_mark_eV": -0.2}, "Nb 4d": {"electrons_per_atom": 4.3, "centre_eV": -1.61, "lower_mark_eV": -3.1, "upper_mark_eV": -0.3}}, "states_at_the_fermi_level_per_eV_per_atom": 1.45, "mean_states_per_eV_per_atom_in_ranges_from_the_fermi_level": {"−1.5 to 0 eV": 1.49, "−0.3 to 0 eV": 1.43, "0 to 0.3 eV": 1.46, "0 to 1.5 eV": 0.82}, "shares_at_the_fermi_level_percent": {"Nb 4d": 71, "Sc 3d": 14, "the rest": 15}, "states_at_the_fermi_level_per_eV_per_atom_of_its_element": {"Sc 3d": 1.22, "Nb 4d": 1.23}}, "structure": {"cell": {"a": 4.745, "b": 9.916, "c": 4.777}, "sites": [["Sc", "2a", 0, 0, 0], ["Nb", "2c", 0.5, 0, 0.5], ["Nb", "4i", 0, 0.3246, 0], ["Nb", "4j", 0, 0.1763, 0.5]], "relaxed_in": "r²SCAN", "starting_structure": "a calculated one from the Alexandria database"}, "ground_state": {"method": "r²SCAN", "program": "our DFT code", "energy_above_hull_meV_per_atom": 107, "magnetic_order": "none"}, "notes_on_the_results": {"notes": ["Within 1.5 eV of the Fermi level the density of states, per eV and atom and averaged over about 0.1 eV, is highest (2.12) at −1.35 eV. It stays above half of that from −1.63 to +0.38 eV, which reaches beyond those 1.5 eV. Within 1.5 eV of the Fermi level it is lowest (0.38) at +1.25 eV."]}, "run_times": {"this_property": ["Our DFT code, r²SCAN single point with density of states (6 atoms, 8×8×8 k-mesh, 3,150-point k-mesh for the density of states): 30 s on 16 vCPUs (Intel Xeon)."]}}